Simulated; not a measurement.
{"formula": "BaWO4", "space_group": "I4_1/a", "property": "point defect", "of": {"defect": "Cl on O's site"}, "method": {"name": "HSE06 supercell at one k-point, with the atoms held where r²SCAN left them after a search in PBEsol, and corrected for its size", "program": "VASP 6.6.1, with our DFT code for the band gap and the permittivities, and pydefect 0.10.1 for the correction", "known_error": "Twenty donors' levels were 0.13 eV from measured ones on average, but the eight deeper than 0.1 eV were 0.3 off and the worst 1.2."}, "notes": ["Charges from +1 to −1 were calculated, in a supercell of 60 atoms whose images lie 10.9 Å apart. There, at one mean-value k-point, away from Γ, VASP relaxed eight defect structures with PBEsol, and then, with r²SCAN, the best at each charge that the defect held. A relaxation stops, often at its first step in the second functional, once it is predicted to gain under 4 meV more in the first or 8 meV in the second, and that gain is counted. One that runs out of steps may have up to 50 meV left. The size correction (after Kumagai and Oba) uses a static permittivity of 7.6 to 9.2 by axis.", "Only the nearest neighbours are listed, so longer bonds may be left out.", "The remaining notes are on the crystal's structure and ground state.", "In a wide-gap oxide of Ti, V, Nb, Ta, Mo or W, the gap in r²SCAN is typically 0 to 15% below the measured edge of absorption, by our tests."], "caution": "Some of these results are doubtful; see the notes after them.", "values": {"host_band_gap_eV": 6.32, "stable_charges": [1, 0, -1], "transition_levels": [{"charges": "+1/0", "above_valence_band_eV": 3.9, "below_conduction_band_eV": 2.42}, {"charges": "0/-1", "above_valence_band_eV": 5.37, "below_conduction_band_eV": 0.95}]}, "structure": {"origin_choice": 2, "cell": {"a": 5.643, "c": 12.684}, "sites": [["Ba", "4a", 0, 0.25, 0.125], ["W", "4b", 0, 0.25, 0.625], ["O", "16f", 0.125, 0.0196, 0.7036]], "relaxed_in": "r²SCAN", "starting_structure": "a calculated one from the Materials Project"}, "ground_state": {"method": "r²SCAN", "program": "our DFT code", "energy_above_hull_meV_per_atom": 0, "magnetic_order": "none"}, "notes_on_the_results": {"notes": ["VASP then ran HSE06 on three of the defect's structures and on the perfect cell, with the atoms held. Those are the states that were stable in r²SCAN or might become so, and the hybrid hasn't tested any other charge. The valence-band top is the perfect cell's highest level, moved by r²SCAN's step from its k-point to the true top, and the gap of 6.3 eV is HSE06's by our DFT code. These values leave out spin–orbit coupling, which narrows the ground state's gap by 0.05 eV.", "As the Fermi level rises through the gap, the defect's charge goes from +1 to 0, then −1. (+1/0) lies 3.90 eV above the valence-band top and 2.42 eV below the conduction-band bottom. (0/−1) lies 5.37 eV above the valence-band top and 0.95 eV below the conduction-band bottom.", "Counting from the valence-band top, the study from r²SCAN's energies, in the same gap, has (+1/0) at 4.00 eV; (0/−1) at 5.33 eV.", "At a charge of +1, it has 1 W at 2.37 Å and 2 Ba at 3.08 Å, where O had 1 W at 1.78 Å and 2 Ba at 2.75 to 2.79 Å, and lies 0.3 Å off the site, and one W atom has moved 0.8 Å away from the defect's site. At a charge of 0, with one unpaired electron and 87% of the atoms' spin on one W, it has 1 W at 2.44 Å and 2 Ba at 3.07 to 3.12 Å, where O had 1 W at 1.78 Å and 2 Ba at 2.75 to 2.79 Å, and lies 0.3 Å off the site, and one W atom has moved 1.0 Å away from the defect's site. At a charge of −1, it has 1 W at 2.54 Å, 2 O at 2.96 to 3.00 Å and 2 Ba at 3.06 Å, where O had 1 W at 1.78 Å, 2 Ba at 2.75 to 2.79 Å and 2 O at 2.89 to 2.96 Å, and lies 0.3 Å off the site, and one W atom has moved 1.0 Å away from the defect's site.", "At a charge of −1, HSE06 leaves a force of 0.7 eV/Å, net of any in the perfect cell, on an atom, so that state might gain up to some tenths of an eV by relaxing.", "In the study in r²SCAN, the last electron at a charge of −1 is bound hardly more deeply, if at all, than one that traps itself in the perfect crystal, which gains 1.01 eV with its self-interaction avoided. So it may belong or pass to the host, and that charge may not be stable. In such a compound of W, HSE06's gap may be too wide as well as too narrow, and the levels' depths err with it."]}, "run_times": {"this_property": ["Our DFT code, r²SCAN single point (12 atoms, 4×4×4 k-mesh): 6 s on 4 vCPUs (AMD EPYC).", "Our DFT code, HSE06 single point with band energies (12 atoms, 32 k-points, bands at 3 k-points): 44 s on 16 vCPUs (AMD EPYC).", "Our DFT code, r²SCAN single point with band energies (12 atoms, 5×5×5 k-mesh, bands at 4 k-points): 7 s on 4 vCPUs (AMD EPYC).", "Our DFT code, r²SCAN DFPT Γ-point phonons, permittivity and Born charges with their ground state (12 atoms, 4×4×4 k-mesh, further k-points of its own for the field's response): 21 s on 16 vCPUs (AMD EPYC).", "pydefect, finite-size charge corrections, 9 runs: 2 to 3 s each on 4 vCPUs (AMD EPYC), summing to 26 s.", "Its runs, timed or not, include those on the perfect crystal, and the semilocal search for the defect's structures."]}}